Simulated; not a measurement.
{"formula": "Ca2Ir4Ga3Sn", "space_group": "P-4m2", "property": "Bader charges", "method": {"name": "r²SCAN, with Bader's analysis of the density", "program": "our DFT code", "known_error": "In our tests on over 100 crystals, our DFT code's and VASP's mean charges of an element differed by 0.01 e in the median, and by about 0.3 e at most, in perchlorates, where our DFT code's match a calculation with all the electrons."}, "notes": ["Sites are numbered by element in the order of the structure's list, and are given only where an element's atoms differ by 0.05 e or more.", "A Bader charge is not an oxidation state: in a salt it's usually smaller, and in an alloy it also counts how the atoms share the space.", "Our own script averages the atoms' charges, and gives any maximum of the density on a bond between two like atoms of a non-metal or metalloid to those atoms.", "Electrons between the atoms, as in an electride, count as an atom's unless the density has a maximum there.", "The values leave out spin–orbit coupling."], "structure": {"cell": {"a": 4.306, "c": 10.258}, "sites": [["Ca", "2g", 0, 0.5, 0.2268], ["Ir", "1a", 0, 0, 0], ["Ir", "1b", 0.5, 0.5, 0], ["Ir", "2g", 0, 0.5, 0.6381], ["Ga", "1c", 0.5, 0.5, 0.5], ["Ga", "2g", 0, 0.5, 0.8795], ["Sn", "1d", 0, 0, 0.5]], "relaxed_in": "r²SCAN", "starting_structure": "a calculated one from the Alexandria database"}, "values": {"mean_charges_e": {"Ca": 1.46, "Ir": -1.26, "Ga": 0.48, "Sn": 0.69}, "charges_of_unlike_sites_e": {"Ir1": -1.04, "Ir2": -1.04, "Ir3": -1.48, "Ga1": 0.52, "Ga2": 0.46}, "mean_basin_volumes_Å3": {"Ca": 13.5, "Ir": 25.5, "Ga": 14.1, "Sn": 18.8}}, "ground_state": {"method": "r²SCAN", "program": "our DFT code", "energy_above_hull_meV_per_atom": 28, "magnetic_order": "none"}, "run_times": {"this_property": ["Our DFT code, r²SCAN single point with Bader charges (10 atoms, 486 k-points): 48 s on 4 vCPUs (AMD EPYC)."]}}